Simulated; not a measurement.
{"formula": "Rb6AgCl5", "space_group": "C2/m", "property": "relaxed structure and formation energy", "method": {"name": "r²SCAN+rVV10", "program": "dft"}, "notes": ["A learned potential took the relaxation's first steps, and DFT finished it. No distortion of lower symmetry was looked for, except any that an order of spins or orbitals brings, so the crystal may be unstable against one.", "The hull is built from a list of measured and predicted phases of these elements, in the same method. Most of those were relaxed by a learned potential and then loosely by DFT, which in a few left the potential's cell as it was.", "In our tests the cohesive energies of 22 transition metals missed by 0.4 eV per atom on average, and a compound carries its elements' errors in proportion.", "A label such as Rb1 counts that element's sites, in the structure's order.", "The formation energy is relative to bcc Rb, fcc Ag and Cl₂ molecules.", "Our list of phases has no other structure of this formula, so none was compared.", "r²SCAN+rVV10 puts Cu's and Ag's filled d levels too high, so such a compound's gap is typically 1 to 2 eV too narrow, and can close."], "values": {"formation_energy_eV_per_atom": -1.836, "energy_above_hull_meV_per_atom": 65, "cohesive_energy_eV_per_atom": 3.06, "band_gap_eV": 3.0, "gap_is_direct": false, "least_direct_gap_eV": 3.04, "density_g_per_cm3": 3.02, "volume_Å3_per_atom": 36.53, "magnetic_order": "none", "dimensions_of_bonding": 3, "is_polar": false, "nearest_neighbours_Å": {"Rb–Cl": 3.2, "Rb–Ag": 3.44}, "neighbours": {"Rb1": "5 Cl (1 at 3.20, 2 at 3.30 and 2 at 3.31 Å) and 1 Ag at 3.44 Å", "Rb2": "5 Cl at 3.23 to 3.34 Å and 1 Ag at 3.44 Å", "Ag": "6 Rb at 3.44 Å [octahedron]", "Cl1": "6 Rb (2 at 3.20 and 4 at 3.33 Å)", "Cl2": "6 Rb (4 at 3.30 and 2 at 3.31 Å)", "Cl3": "6 Rb (2 at 3.23, 2 at 3.30 and 2 at 3.34 Å)"}, "lowest_mixture_of_other_formulas": [{"formula": "RbCl", "space_group": "Pm-3m", "share_of_atoms": 0.833, "formation_energy_eV_per_atom": -2.282, "structure_is_from": "the Materials Project"}, {"formula": "Ag", "share_of_atoms": 0.083}, {"formula": "Rb", "share_of_atoms": 0.083}], "energy_above_that_mixture_meV_per_atom": 65}, "structure": {"cell": {"a": 8.132, "b": 14.079, "c": 8.125, "beta": 109.52}, "sites": [["Rb", "4i", 0.2607, 0, 0.7433], ["Rb", "8j", 0.2409, 0.3266, 0.7435], ["Ag", "2a", 0, 0, 0], ["Cl", "2d", 0, 0.5, 0.5], ["Cl", "4g", 0, 0.3329, 0], ["Cl", "4h", 0, 0.1631, 0.5]], "relaxed_in": "r²SCAN+rVV10", "before_relaxation": {"source": "a calculated one from the Alexandria database", "space_group": "C2/m", "cell": {"a": 8.346, "b": 14.439, "c": 8.33, "beta": 109.53}, "sites": [["Rb", "4i", 0.2611, 0, 0.7408], ["Rb", "8j", 0.2403, 0.3259, 0.7443], ["Ag", "2a", 0, 0, 0], ["Cl", "2d", 0, 0.5, 0.5], ["Cl", "4g", 0, 0.333, 0], ["Cl", "4h", 0, 0.1646, 0.5]]}}, "notes_on_the_results": {"notes": ["The RbCl in the mixture lies 5 meV per atom below its usual form, which is in space group Fm-3m (COD 9009736).", "The relaxed crystal is itself among the listed phases, one from Alexandria.", "No moments survive from a start with parallel spins.", "The band gap is indirect, from a point near k = (0.39, 0.98, −0.19) to the zone-boundary point k = (0, 0, 0.5). The least direct gap lies at the zone-boundary point k = (0, 0, 0.5). Here k is in the reciprocal axes of the conventional cell."], "on_the_method": {"known_error": "On compounds with a large volume per atom in our tests, it missed measured formation enthalpies by 0.06 eV per atom and volumes by 1.7% on average. Its competing phases and elements may have used any of our builds. Put on one zero, their energies agreed within 0.13 meV per atom in nine of ten, but about one magnetic run in fifty ended in another state."}}, "run_times": {"relaxation_and_ground_state": ["The learned potential PET-MAD, first guess at the structure, which DFT may not use (12 atoms): 11 s on 4 vCPUs (AMD EPYC).", "r²SCAN+rVV10 single point (12 atoms, 3×3×3 k-mesh, spin-polarised): 22 s on 4 vCPUs (Intel Xeon).", "r²SCAN+rVV10 relaxation, 2 runs (12 atoms): 8 s (100 k-points, 2 steps) and 9 s (3×3×3 k-mesh, 5 steps) on 16 vCPUs (Intel Xeon).", "r²SCAN+rVV10 single point with band energies, 2 runs (12 atoms, 3×3×3 k-mesh): 7 s (bands at 59 k-points) and 11 s (bands at 76 k-points) on 16 vCPUs.", "r²SCAN+rVV10 single point with band energies (12 atoms, 3×3×3 k-mesh, bands at 17 k-points): 21 s on 4 vCPUs (Intel Xeon).", "Together these used 13 vCPU-minutes."]}}